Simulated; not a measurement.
{"formula": "Ti4GeSi3", "space_group": "P2_1/m", "property": "lattice thermal conductivity", "of": {"temperature_K": 600}, "method": {"name": "the phonons' Boltzmann equation with three-phonon, four-phonon and isotope scattering but none by electrons, and wave-like tunnelling between branches, on forces from r²SCAN", "program": "The DFT code, phono3py 4.13 and FourPhonon 1.3, with our own scripts for the force constants", "known_error": "In our test on six metals, against the lattice's part in published calculations that have the electrons' scattering, three came within 15% and three were about 2 to 4 times too high, and four carbides and nitrides that we checked for their high values were 4 to 9 times too high."}, "notes": ["The conductivity is the ordered model's. Scattering by disorder is left out, so the disordered alloy's may be several times lower, above all where it mixes unlike masses.", "The conductivity is a mean over directions, for the perfect lattice as it is at 0 K, whether or not that survives to this temperature.", "The force constants were fitted to the forces in 86 randomly displaced supercells, without the long-range forces of Born charges, which need a gap.", "In r²SCAN the crystal has no gap, or one of under 0.1 eV. Heat that electrons carry, which is most of a good metal's, is left out, and so is their scattering of phonons. In our test, InAs, InSb and black phosphorus, whose calculated gaps are under 0.1 eV, came within 13% of their measured conductivities. Cu, TiC and θ-TaN came within 15% of the lattice's part in published calculations that have that scattering, but W was 4 times as high. Al was about 2 to 3.5 times as high as published even without it. TiN, HfN, TaC and NbC, which were checked for their high values, were 4 to 9 times as high as published lattice parts.", "The strongest bonds set the cubic forces' share, which says little of a loosely held atom.", "The carriers' medians are weighted by the heat that each mode carries, and that of the free path needn't be the product of the other two. These medians follow whichever modes still carry the heat, so more scattering can raise them.", "Branches are counted from the lowest at each wavevector.", "The phonons' mesh has 495 wavevectors, and a listed mode's share of the heat is that of all its equivalent wavevectors together. The modes nearest Γ also stand for the longer waves that the mesh misses, so their shares, and those of the lowest frequencies, depend on the mesh.", "Tunnelling between branches is in the conductivity, and is left out of the shares of the heat and of the medians. Tunnelling isn't calculated again for any figure in grains, with one isotope or without four-phonon scattering.", "The grains' walls are taken to scatter every phonon.", "The heat capacity and the diffusivity too are the vibrations' alone.", "The supercells' electrons are smeared by 0.2 eV, which weakens any anomaly that comes from the Fermi surface.", "Wavevectors q are in the reciprocal axes of the conventional cell."], "values": {"conductivity_W_per_m_K": 8.5, "conductivity_by_axis_W_per_m_K": {"a": 9.1, "b": 9.4, "c": 7.0}, "isotopically_pure_conductivity_W_per_m_K": 8.8, "conductivity_in_100_nm_grains_W_per_m_K": 5.9, "lattice_thermal_diffusivity_mm2_per_s": 3.2, "isochoric_heat_capacity_MJ_per_m3_K": 2.65, "heat_carriers": {"median_free_path_nm": 32, "median_speed_km_per_s": 4.0, "median_lifetime_ps": 6.8, "percent_of_heat_capacity_that_carries_half_the_heat": 1.1}, "frequency_below_which_heat_is_carried_cm-1": {"50%": 93, "90%": 202}, "percent_of_heat_by_frequency_cm-1": {"0 to 50": 19, "50 to 75": 18, "75 to 100": 18, "100 to 125": 15, "125 to 150": 11, "150 to 175": 6, "175 to 200": 4, "200 to 225": 3, "225 to 250": 3, "over 250": 4}, "percent_of_heat_by_branch": {"1": 22, "2": 16, "3": 23, "4": 6, "5": 9, "6": 4, "7 to 48": 19}, "modes_that_carry_the_most_heat": [{"branch": 3, "at": "q = (1/11, 1/15, 0)", "equivalent_wavevectors": 4, "frequency_cm-1": 64, "speed_km_per_s": 7.2, "lifetime_ps": 28, "percent_of_heat": 3.5}, {"branch": 3, "at": "q = (1/11, 0, 0)", "equivalent_wavevectors": 2, "frequency_cm-1": 48, "speed_km_per_s": 7.7, "lifetime_ps": 37, "percent_of_heat": 2.9}, {"branch": 3, "at": "q = (0, 0, 1/3)", "equivalent_wavevectors": 2, "frequency_cm-1": 57, "speed_km_per_s": 6.6, "lifetime_ps": 31, "percent_of_heat": 2.8}, {"branch": 3, "at": "q = (0, 1/15, 0)", "equivalent_wavevectors": 2, "frequency_cm-1": 45, "speed_km_per_s": 7.3, "lifetime_ps": 31, "percent_of_heat": 2.1}, {"branch": 1, "at": "q = (0, 1/15, 1/3)", "equivalent_wavevectors": 4, "frequency_cm-1": 39, "speed_km_per_s": 4.0, "lifetime_ps": 33, "percent_of_heat": 1.6}, {"branch": 2, "at": "q = (1/11, 0, 0)", "equivalent_wavevectors": 2, "frequency_cm-1": 27, "speed_km_per_s": 4.3, "lifetime_ps": 66, "percent_of_heat": 1.6}, {"branch": 2, "at": "q = (0, 1/15, 1/3)", "equivalent_wavevectors": 4, "frequency_cm-1": 45, "speed_km_per_s": 4.2, "lifetime_ps": 25, "percent_of_heat": 1.4}, {"branch": 1, "at": "q = (1/11, 1/15, −1/3)", "equivalent_wavevectors": 4, "frequency_cm-1": 45, "speed_km_per_s": 3.8, "lifetime_ps": 30, "percent_of_heat": 1.1}], "heat_capacity_weighted_anharmonic_linewidth_percent_of_frequency": 1.0, "cubic_forces_at_classical_thermal_displacements_percent_of_harmonic": 19, "four_phonon_percent_of_heat_carrying_phonons_scattering": 4, "tunnelling_percent_of_conductivity": 4}, "structure": {"cell": {"a": 5.018, "b": 3.649, "c": 13.133, "beta": 90.07}, "sites": [["Ti", "2e", 0.1252, 0.25, 0.0842], ["Ti", "2e", 0.1288, 0.25, 0.5871], ["Ti", "2e", 0.3662, 0.25, 0.8399], ["Ti", "2e", 0.3715, 0.25, 0.3413], ["Ge", "2e", 0.847, 0.25, 0.7737], ["Si", "2e", 0.6423, 0.25, 0.0223], ["Si", "2e", 0.6446, 0.25, 0.5214], ["Si", "2e", 0.8465, 0.25, 0.2735]], "relaxed_in": "r²SCAN", "starting_structure": "an ordered model of a disordered alloy, made by putting other elements into a structure from the Materials Project or the Crystallography Open Database and relaxing it with the learned potential PET-OMat"}, "ground_state": {"method": "r²SCAN", "program": "dft", "energy_above_hull_meV_per_atom": 14, "magnetic_order": "none"}, "notes_on_the_results": {"notes": ["The conductivity would be 4% higher without four-phonon scattering, and 1% lower in the relaxation-time approximation.", "Our own correction for the longest sound waves, which phono3py's mesh samples poorly, gives 11% of the conductivity.", "A separate calculation of its harmonic spectrum, by frozen waves, found no imaginary mode at its own wavevectors."]}, "run_times": {"this_property": ["Drawing of randomly displaced supercells: 2 s on 4 vCPUs (Intel Xeon).", "r²SCAN single point, 90 runs: from 18 s (48 atoms, 24 k-points) to 2.2 min (80 atoms, 48 k-points) on 16 vCPUs (AMD EPYC), summing to 64 min.", "phono3py and FourPhonon, phonon Boltzmann transport with three-phonon scattering and randomly sampled four-phonon processes, after a fit of force constants to given forces (16 atoms, 495 three-phonon q-points): 6.8 min on 16 vCPUs (AMD EPYC).", "Together these used 19 vCPU-hours."]}}